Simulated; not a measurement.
{"formula": "C9H8ClN9O6", "space_group": "P-1", "property": "spin–orbit splittings at the band edges", "method": {"name": "r²SCAN with spin–orbit coupling", "program": "dft", "known_error": "In our tests on 11 semiconductors with no atom heavier than tellurium, r²SCAN's split-off energies were typically 5% under the measured ones (in Carrier and Wei, arXiv:cond-mat/0403409), while its gaps are usually too narrow, and its spin splittings have had only one test against measurement (Sakano et al., arXiv:1205.3005)."}, "notes": ["The bands, and so the gap, were made self-consistent with spin–orbit coupling, with no atom moved.", "The crystal has an inversion, which with time reversal keeps every level twofold, so no band's spins are split.", "Coordinates of k are in the reciprocal axes of the conventional cell."], "caution": "The crystal's structure or ground state is in some doubt; see the notes after the results.", "values": {"r²SCAN_gap_without_the_coupling_eV": 1.74, "r²SCAN_gap_with_the_coupling_eV": 1.74, "valence_top_at": "near k = (0.48, −0.38, 0.23)", "conduction_bottom_at": "zone-boundary point k = (0.5, 0.5, 0.5)", "valence_spin_splitting_meV": 0, "valence_spin_splitting_coefficient_α_eV_Å": 0, "conduction_spin_splitting_meV": 0, "conduction_spin_splitting_coefficient_α_eV_Å": 0}, "structure": {"cell": {"a": 7.589, "b": 9.259, "c": 10.13, "alpha": 79.21, "beta": 79.77, "gamma": 88.58}, "sites": [["C", "2i", 0.0489, 0.1573, 0.2156], ["C", "2i", 0.0427, 0.4096, 0.2728], ["C", "2i", 0.0741, 0.5592, 0.2373], ["C", "2i", 0.1006, 0.3115, 0.1845], ["C", "2i", 0.1775, 0.613, 0.1113], ["C", "2i", 0.2077, 0.3745, 0.0604], ["C", "2i", 0.2514, 0.5223, 0.0219], ["C", "2i", 0.3418, 0.0414, 0.6711], ["C", "2i", 0.4005, 0.845, 0.3809], ["H", "2i", 0.0227, 0.631, 0.3076], ["H", "2i", 0.0805, 0.0983, 0.7208], ["H", "2i", 0.1433, 0.0753, 0.1835], ["H", "2i", 0.3356, 0.5649, 0.924], ["H", "2i", 0.306, 0.7548, 0.406], ["H", "2i", 0.3352, 0.3483, 0.5269], ["H", "2i", 0.3784, 0.3788, 0.6724], ["H", "2i", 0.4682, 0.83, 0.6833], ["O", "2i", 0.0214, 0.2446, 0.4769], ["O", "2i", 0.1551, 0.568, 0.5321], ["O", "2i", 0.1708, 0.1895, 0.9427], ["O", "2i", 0.1646, 0.8447, 0.1629], ["O", "2i", 0.2943, 0.8197, 0.9601], ["O", "2i", 0.4272, 0.3035, 0.8988], ["N", "2i", 0.0383, 0.644, 0.5842], ["N", "2i", 0.1134, 0.873, 0.7258], ["N", "2i", 0.165, 0.0147, 0.6996], ["N", "2i", 0.2147, 0.7705, 0.0745], ["N", "2i", 0.2741, 0.2811, 0.9605], ["N", "2i", 0.3189, 0.3054, 0.6296], ["N", "2i", 0.3628, 0.9842, 0.3655], ["N", "2i", 0.4179, 0.1762, 0.6407], ["N", "2i", 0.4743, 0.9452, 0.6667], ["Cl", "2i", 0.4927, 0.3872, 0.3089]], "relaxed_in": "r²SCAN+rVV10", "starting_structure": "a measured one from the Crystallography Open Database"}, "ground_state": {"method": "r²SCAN+rVV10", "program": "dft", "energy_above_hull_meV_per_atom": 557, "magnetic_order": "none"}, "notes_on_the_results": {"notes": ["Without the coupling, neither edge is a threefold level that lies clear of the other bands, so no split-off energy is given.", "The remaining notes are on the crystal's structure and ground state.", "In our tests on crystals of molecules, so narrow a gap in r²SCAN+rVV10 was typically 25 to 40% narrower than HSE06's, which may itself be too narrow."]}, "run_times": {"this_property": ["r²SCAN single point, 2 runs (66 atoms): 31 s (18 k-points) and 39 s (60 k-points) on 16 vCPUs (Intel Xeon).", "r²SCAN single point with band energies, 2 runs (66 atoms, 18 k-points): 40 s (bands at 38 k-points) and 42 s (bands at 81 k-points) on 16 vCPUs (Intel Xeon).", "r²SCAN+SOC single point with band energies (66 atoms, 18 k-points, with a search for the band edges over many further k-points): 46 s on 16 vCPUs (Intel Xeon).", "Together these used 53 vCPU-minutes."]}}